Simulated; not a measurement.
{"formula": "La2SiTe", "space_group": "R-3m", "property": "Bader charges", "method": {"name": "r²SCAN+rVV10, with Bader's analysis of the density", "program": "our DFT code", "known_error": "In our tests on over 100 crystals, our DFT code's and VASP's mean charges of an element differed by 0.01 e in the median, and by about 0.3 e at most, in perchlorates, where our DFT code's match a calculation with all the electrons."}, "notes": ["A Bader charge is not an oxidation state: in a salt it's usually smaller, and in an alloy it also counts how the atoms share the space.", "Our own script averages the atoms' charges, and gives any maximum of the density on a bond between two like atoms of a non-metal or metalloid to those atoms.", "Electrons between the atoms, as in an electride, count as an atom's unless the density has a maximum there.", "The values leave out spin–orbit coupling."], "caution": "The crystal's structure or ground state is in some doubt; see the notes after the results.", "structure": {"cell": {"a": 4.473, "c": 22.455}, "sites": [["La", "6c", 0, 0, 0.2587], ["Si", "3a", 0, 0, 0], ["Te", "3b", 0, 0, 0.5]], "relaxed_in": "r²SCAN+rVV10", "starting_structure": "a calculated one from the Alexandria database"}, "values": {"mean_charges_e": {"La": 1.57, "Si": -1.86, "Te": -1.29}, "mean_basin_volumes_Å3": {"La": 24.3, "Si": 37.7, "Te": 43.4}}, "ground_state": {"method": "r²SCAN+rVV10", "program": "our DFT code", "energy_above_hull_meV_per_atom": 28, "magnetic_order": "none"}, "notes_on_the_results": {"notes": ["The remaining notes are on the crystal's structure and ground state.", "The ground state's bands, in r²SCAN+rVV10, touch or overlap only slightly, and that functional can close a real gap."]}, "run_times": {"this_property": ["Our DFT code, r²SCAN+rVV10 single point with Bader charges (4 atoms, 1,728 k-points): 23 s on 4 vCPUs (AMD EPYC)."]}}